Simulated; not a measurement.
{"formula": "TiSe2", "space_group": "P-3m1", "property": "optical response and colour of a metal", "method": {"name": "r²SCAN+rVV10", "program": "dft", "known_error": "In our tests on 21 metals, its reflectance near 633 nm missed the measured one by 4 percentage points in the median, but by 19 to 28 in copper, TiN and AuAl₂, and in an earlier test by 38 in VN."}, "notes": ["The spectrum is that of independent particles, without local fields or spin–orbit coupling. The free electrons' damping isn't calculated, but taken as 0.1 eV. The transitions between bands are smeared by 0.1 eV, and their lifetimes, which would smooth peaks and dips, are left out.", "A reflectance is a flat surface's at normal incidence, and the colour is that of its mirror reflection in daylight. They and ε are means over polarisations. The film is free-standing and has that mean ε, and the sunlight is AM1.5G. The sphere is far smaller than the wavelength, and a value for a range is a mean over photon energy. The dip is the lowest clear local minimum from 390 to 750 nm, and its place is only rough.", "Local fields would change ε most for light polarised perpendicular to its layers.", "The lowest plasmon is taken as the first energy at which ε₁ rises through zero with an ε₂ under 2, or under 5 if that zero is sharp. The strongest peak of energy loss can lie far higher."], "caution": "Some of these results are doubtful; see the notes after them.", "structure": {"cell": {"a": 3.543, "c": 6.083}, "sites": [["Ti", "1a", 0, 0, 0], ["Se", "2d", "1/3", "2/3", 0.2501]], "relaxed_in": "r²SCAN+rVV10", "starting_structure": "a measured one from the Crystallography Open Database"}, "values": {"unscreened_plasma_energy_of_free_electrons_eV": 1.64, "least_unscreened_plasma_energy_over_polarisations_eV": 0.6, "polarisation_of_plasmon_and_onset": "across c", "lowest_plasmon_eV": 7.0, "interband_onset_eV": null, "reflectance_percent": {"450 nm": 30, "550 nm": 34, "633 nm": 50, "650 nm": 51}, "permittivity_at_633_nm": {"ε1": -2.5, "ε2": 11}, "dip_in_reflectance": {"wavelength_nm": 490, "reflectance_percent": 24}, "interband_ε2": {"0.5 eV": 3.1, "0.75 eV": 13, "1 eV": 14, "1.25 eV": 17, "1.5 eV": 23, "2 eV": 9.3, "3 eV": 6.6, "5 eV": 7.8}, "plasmonic_quality_−ε1/ε2_at_633_nm": 0.24, "colour_CIELAB": {"L*": 66, "a*": 14, "b*": 10, "C*": 18}, "sunlight_absorbed_by_an_opaque_piece_percent": 58, "daylight_through_a_10_nm_film_percent": 54, "width_of_hyperbolic_range_eV": 0.01, "absorption_of_a_small_sphere_in_water_um2_per_um3": {"400 to 700 nm": 15, "700 to 1350 nm": 4.1}, "mean_interband_ε2_from_800_to_2500_nm": 15}, "measured": ["The measured band gap is 0.074 eV, an indirect gap, above the charge-density-wave transition, at 300 K, by angle-resolved photoemission, on a single crystal, taken here to be of the form with space group P-3m1 (Watson et al., arXiv:1808.07141, 2018).", "A measured gap includes the effects of vibrations and of spin–orbit coupling, which usually narrow it, and an optical one is lower again by the exciton's binding. Where the gap is indirect, a value that isn't said to be direct or indirect may be the lowest direct gap.", "Measured: plasma energy 0.992 eV (single crystal, in the basal plane, 300 K, Drude-Lorentz fit to infrared reflectance)."], "ground_state": {"method": "r²SCAN+rVV10", "program": "dft", "energy_above_hull_meV_per_atom": 0, "magnetic_order": "none"}, "notes_on_the_results": {"notes": ["A gap has been measured in this crystal, though the bands that are used here have none. So it may really be no metal, and the results hold only for the calculated state.", "The free electrons' plasma energy is 1.64 eV (2.0 across c and 0.6 along c). The plasmon is given for light polarised across c, where the crystal conducts best. That polarisation's ε₁ first rises through zero at 0.37 eV, but with an ε₂ of 7.9 that is too damped to count as a plasmon. The lowest zero that is sharp, or has little loss, is the plasmon at 7.00 eV. By axis, the lowest plasmons are: 7.00 eV (a zero at 0.37 eV is too damped) across c and 6.91 eV (a zero at 0.12 eV is too damped) along c.", "Up to 8 eV, the mean ε₂ of the transitions between bands has local peaks of 23 at 1.5 eV and 12 at 4.0 eV. For light polarised across c, the ε₂ of the transitions between bands is already over 1 at 0.3 eV, the lowest energy that is looked at, so no onset is given. A clear window, in which it stays under 1 just above the plasmon, is looked for only where the plasmon lies under 5 eV.", "At 633 nm, by axis, ε is −7.2 + 13i across c and 6.8 + 5.9i along c. Depending on the polarisation, it reflects 60% across c and 28% along c, a contrast of 32 points.", "Between 0.5 and 5 eV, a small sphere of it in water absorbs with its most prominent peak at 2.24 eV, where its cross-section for each volume is 25 μm² per μm³ and ε is −1.2 + 6.4i for the polarisation that absorbs most. By 5 eV that cross-section has risen further, to 67. The sphere's plasmon needs ε₁ near −3.5 and a small ε₂.", "From 1.70 eV to 2.30 eV, ε₁ is negative for one polarisation and positive for another, and that is the widest of several such stretches. But to count as hyperbolic it has to be larger in size than ε₂ in both, and no such range is 0.05 eV wide. Within that stretch it comes nearest at 1.96 eV, where ε is −7.2 + 13i across c and 6.8 + 5.9i along c.", "The remaining notes are on the crystal's structure and ground state.", "Only estimates put some other structures of this formula higher, so one may still be lower. They rest on stored DFT results in the DFT code's r²SCAN, shifted by a fit to the scale of the DFT code's r²SCAN+rVV10. Only the shift depends on structures that a learned potential relaxed."]}, "run_times": {"this_property": ["r²SCAN+rVV10 single point with independent-particle optics (3 atoms, 1,029 k-points, 25 empty bands): 6.7 min on 4 vCPUs (AMD EPYC)."]}}